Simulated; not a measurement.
{"series": "the step H in the O vacancy → the vacancy + H on a nearby anion, in a cell of charge +1, at the O vacancy of amorphous Al₂O₃ in a stack of Al₂O₃ on Ga-terminated GaAs(001), by its depth at interface 1, the upper cation-terminated (001) face of GaAs under Al₂O₃", "what_changes": "its depth, and with it the local bonds and strain, which differ from site to site", "about": "These values are gathered from the members' own records, and the series may have further members that aren't given here. A pair of members is compared in the methods that have both. The methods disagree on it if two put it in opposite orders, each by more than any stated margin, and it's otherwise too close to tell if one is within that margin. Signs are counted likewise. A percentage is null where the mean size is within the margin. Agreement between methods doesn't show that they're right.", "quantities": [{"quantity": "the barrier from the start, in eV", "methods_and_checks": ["Plane-wave PAW DFT, with waves that fade out about a cutoff of 510 eV and end at 561, the one k-point (¼, ¼, ¼) and 0.01 eV of Gaussian smearing. A learned potential proposed each route, and r²SCAN and HSE06 each relaxed its ends and its elastic band, unless a member's note says otherwise. The other hybrids are single points on HSE06's path, and the other functionals on r²SCAN's. Each member has its own lowest route, so the partner atoms can differ, as well as what the series changes. A route has a start and an end. Each is this route's own local minimum, with the reactants or the products side by side, and their lowest form can lie well under it. Against 10 measured activation energies of H₂'s reaction with dangling bonds and of the H's loss, with zero-point terms, HSE06 was 0.35 eV off on average (16% of their size). That missed our marks, but beat predicting no change between like cases. The others' mean misses were: HISS 0.36 eV (17%), r²SCAN 0.39 eV (18%). At the Si and Ge of a channel, its barriers counted from H₂ in the gas were on average 0.33 eV too low (21%), and its energies to free an H atom 0.48 eV too high (18%). Some of the measured barriers count from H₂ dissolved in the oxide, which could move that first error by 0.1 eV (6%) either way. Those are all in Si, SiGe, SiC or SiO₂, and no other material's, passivant's or step's energy was checked."], "members": [{"member": "at a depth of 0.1 Å (O107, which was bonded to two Ga and one Al)", "note": "In r²SCAN another route's end, with the products placed otherwise, lies 0.86 eV under this one's, so the barrier from there is that much higher.", "HSE06": 1.44, "HISS": 1.64, "r²SCAN": 1.42}, {"member": "at a depth of 1.1 Å (O111, which was bonded to two Al and one Ga)", "HSE06": 1.4, "HISS": 1.51, "r²SCAN": 1.39}, {"member": "at a depth of 2.5 Å (O168, which was bonded to three Al)", "note": "In r²SCAN an atom over 5 Å away moves by over 0.4 Å between the ends, so the energies may include a change in the stack itself. The two paths differ in whether O208–Al240 and Al201–O251 change, so some of the functionals' spread may come from that.", "HSE06": 1.93, "HISS": 2.06, "r²SCAN": 1.99}, {"member": "at a depth of 5.8 Å (O143, which was bonded to three Al)", "note": "In HSE06 and r²SCAN the program warned that an end may lie above its minimum, which would make the barrier from it too low.", "HSE06": 2.2, "HISS": 2.46, "r²SCAN": 2.22}], "agreement": {"margin": 0.05, "all methods": {"on_each_member's_sign": {"agree": 4, "disagree": 0}, "on_each_pair's_order": {"agree": 5, "disagree": 0, "too_close_to_tell": 1}}, "HISS against HSE06": {"on_each_member's_sign": {"agree": 4, "disagree": 0}, "on_each_pair's_order": {"agree": 5, "disagree": 0, "too_close_to_tell": 1}, "mean_difference": 0.175, "mean_absolute_difference_as_percent_of_the_mean_size": 10.0, "mean_absolute_difference_in_changes_between_members_as_percent_of_their_mean_size": 18.0}, "r²SCAN against HSE06": {"on_each_member's_sign": {"agree": 4, "disagree": 0}, "on_each_pair's_order": {"agree": 5, "disagree": 0, "too_close_to_tell": 1}, "mean_difference": 0.0125, "mean_absolute_difference_as_percent_of_the_mean_size": 1.6, "mean_absolute_difference_in_changes_between_members_as_percent_of_their_mean_size": 9.3}}}, {"quantity": "the reverse barrier, in eV", "methods_and_checks": ["Plane-wave PAW DFT, with waves that fade out about a cutoff of 510 eV and end at 561, the one k-point (¼, ¼, ¼) and 0.01 eV of Gaussian smearing. A learned potential proposed each route, and r²SCAN and HSE06 each relaxed its ends and its elastic band, unless a member's note says otherwise. The other hybrids are single points on HSE06's path, and the other functionals on r²SCAN's. Each member has its own lowest route, so the partner atoms can differ, as well as what the series changes. A route has a start and an end. Each is this route's own local minimum, with the reactants or the products side by side, and their lowest form can lie well under it. Against 10 measured activation energies of H₂'s reaction with dangling bonds and of the H's loss, with zero-point terms, HSE06 was 0.35 eV off on average (16% of their size). That missed our marks, but beat predicting no change between like cases. The others' mean misses were: HISS 0.36 eV (17%), r²SCAN 0.39 eV (18%). At the Si and Ge of a channel, its barriers counted from H₂ in the gas were on average 0.33 eV too low (21%), and its energies to free an H atom 0.48 eV too high (18%). Some of the measured barriers count from H₂ dissolved in the oxide, which could move that first error by 0.1 eV (6%) either way. Those are all in Si, SiGe, SiC or SiO₂, and no other material's, passivant's or step's energy was checked."], "members": [{"member": "at a depth of 0.1 Å (O107, which was bonded to two Ga and one Al)", "note": "In r²SCAN another route's end, with the products placed otherwise, lies 0.86 eV under this one's, so the barrier from there is that much higher.", "HSE06": 0.51, "HISS": 0.57, "r²SCAN": 0.4}, {"member": "at a depth of 1.1 Å (O111, which was bonded to two Al and one Ga)", "HSE06": 0.74, "HISS": 0.7, "r²SCAN": 0.64}, {"member": "at a depth of 2.5 Å (O168, which was bonded to three Al)", "note": "In r²SCAN an atom over 5 Å away moves by over 0.4 Å between the ends, so the energies may include a change in the stack itself. The two paths differ in whether O208–Al240 and Al201–O251 change, so some of the functionals' spread may come from that.", "HSE06": 0.21, "HISS": 0.26, "r²SCAN": 0.11}, {"member": "at a depth of 5.8 Å (O143, which was bonded to three Al)", "note": "In HSE06 and r²SCAN the program warned that an end may lie above its minimum, which would make the barrier from it too low.", "HSE06": 0.39, "HISS": 0.43, "r²SCAN": 0.28}], "agreement": {"margin": 0.05, "all methods": {"on_each_member's_sign": {"agree": 4, "disagree": 0}, "on_each_pair's_order": {"agree": 6, "disagree": 0}}, "HISS against HSE06": {"on_each_member's_sign": {"agree": 4, "disagree": 0}, "on_each_pair's_order": {"agree": 6, "disagree": 0}, "mean_difference": 0.0275, "mean_absolute_difference_as_percent_of_the_mean_size": 10.3, "mean_absolute_difference_in_changes_between_members_as_percent_of_their_mean_size": 18.1}, "r²SCAN against HSE06": {"on_each_member's_sign": {"agree": 4, "disagree": 0}, "on_each_pair's_order": {"agree": 6, "disagree": 0}, "mean_difference": -0.105, "mean_absolute_difference_as_percent_of_the_mean_size": 22.7, "mean_absolute_difference_in_changes_between_members_as_percent_of_their_mean_size": 2.3}}}, {"quantity": "the reaction energy, in eV", "methods_and_checks": ["Plane-wave PAW DFT, with waves that fade out about a cutoff of 510 eV and end at 561, the one k-point (¼, ¼, ¼) and 0.01 eV of Gaussian smearing. A learned potential proposed each route, and r²SCAN and HSE06 each relaxed its ends and its elastic band, unless a member's note says otherwise. The other hybrids are single points on HSE06's path, and the other functionals on r²SCAN's. Each member has its own lowest route, so the partner atoms can differ, as well as what the series changes. A route has a start and an end. Each is this route's own local minimum, with the reactants or the products side by side, and their lowest form can lie well under it. Against 10 measured activation energies of H₂'s reaction with dangling bonds and of the H's loss, with zero-point terms, HSE06 was 0.35 eV off on average (16% of their size). That missed our marks, but beat predicting no change between like cases. The others' mean misses were: HISS 0.36 eV (17%), r²SCAN 0.39 eV (18%). At the Si and Ge of a channel, its barriers counted from H₂ in the gas were on average 0.33 eV too low (21%), and its energies to free an H atom 0.48 eV too high (18%). Some of the measured barriers count from H₂ dissolved in the oxide, which could move that first error by 0.1 eV (6%) either way. Those are all in Si, SiGe, SiC or SiO₂, and no other material's, passivant's or step's energy was checked."], "members": [{"member": "at a depth of 0.1 Å (O107, which was bonded to two Ga and one Al)", "note": "In r²SCAN another route's end, with the products placed otherwise, lies 0.86 eV under this one's, so the barrier from there is that much higher.", "HSE06": 0.93, "HISS": 1.07, "r²SCAN": 1.02}, {"member": "at a depth of 1.1 Å (O111, which was bonded to two Al and one Ga)", "HSE06": 0.66, "HISS": 0.81, "r²SCAN": 0.75}, {"member": "at a depth of 2.5 Å (O168, which was bonded to three Al)", "note": "In r²SCAN an atom over 5 Å away moves by over 0.4 Å between the ends, so the energies may include a change in the stack itself. The two paths differ in whether O208–Al240 and Al201–O251 change, so some of the functionals' spread may come from that.", "HSE06": 1.72, "HISS": 1.8, "r²SCAN": 1.88}, {"member": "at a depth of 5.8 Å (O143, which was bonded to three Al)", "note": "In HSE06 and r²SCAN the program warned that an end may lie above its minimum, which would make the barrier from it too low.", "HSE06": 1.81, "HISS": 2.02, "r²SCAN": 1.94}], "agreement": {"margin": 0.05, "all methods": {"on_each_member's_sign": {"agree": 4, "disagree": 0}, "on_each_pair's_order": {"agree": 6, "disagree": 0}}, "HISS against HSE06": {"on_each_member's_sign": {"agree": 4, "disagree": 0}, "on_each_pair's_order": {"agree": 6, "disagree": 0}, "mean_difference": 0.145, "mean_absolute_difference_as_percent_of_the_mean_size": 11.3, "mean_absolute_difference_in_changes_between_members_as_percent_of_their_mean_size": 9.4}, "r²SCAN against HSE06": {"on_each_member's_sign": {"agree": 4, "disagree": 0}, "on_each_pair's_order": {"agree": 6, "disagree": 0}, "mean_difference": 0.117, "mean_absolute_difference_as_percent_of_the_mean_size": 9.2, "mean_absolute_difference_in_changes_between_members_as_percent_of_their_mean_size": 5.9}}}]}